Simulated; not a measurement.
{"formula": "SrMg5Au3", "space_group": "Cmcm", "property": "plasma frequency and Fermi velocity", "method": {"name": "r²SCAN", "program": "The DFT code and BoltzTraP2 26.3.1", "known_error": "In our tests on 28 metals, its plasma frequencies missed the measured ones by 13% in the median and were mostly too high, most of all in the magnets Fe and FeSn, at 1.7 and 2.6 times the measured."}, "notes": ["BoltzTraP2 interpolated the bands from 4487 irreducible k-points. The sums over the Fermi surface are at 300 K, without spin–orbit coupling. The plasma frequency is Drude's, unscreened. All electrons are taken to have one mean free path λ, which isn't calculated. Correlations that make electrons heavier are left out."], "values": {"plasma_frequency_eV": 4.84, "rms_fermi_velocity_1e5_m_per_s": 7.11, "resistivity_times_mean_free_path_1e-16_ohm_m2": 15.8, "lowest_plasma_frequency_eV": 3.63, "highest_plasma_frequency_eV": 5.54, "resistivity_times_mean_free_path_along_best_axis_1e-16_ohm_m2": 12.2, "resistivity_times_mean_free_path_along_worst_axis_1e-16_ohm_m2": 27.3}, "structure": {"cell": {"a": 4.308, "b": 14.372, "c": 13.331}, "sites": [["Sr", "4c", 0, 0.1625, 0.25], ["Mg", "4a", 0, 0, 0], ["Mg", "8f", 0, 0.1986, 0.5599], ["Mg", "8f", 0, 0.4424, 0.1434], ["Au", "4c", 0, 0.8775, 0.25], ["Au", "8f", 0, 0.3842, 0.5525]], "relaxed_in": "r²SCAN", "starting_structure": "a calculated one from the Alexandria database"}, "ground_state": {"method": "r²SCAN", "program": "dft", "energy_above_hull_meV_per_atom": 55, "magnetic_order": "none"}, "notes_on_the_results": {"notes": ["The plasma frequency is 5.54 eV along a, 5.15 along c and 3.63 along b, with a root mean square of 4.84. On their own k-mesh, these sums have 0.41 states per eV and atom at the Fermi level.", "The resistivity times λ is 12.2 × 10⁻¹⁶ Ω m² along a, 14.1 along c and 27.3 along b, with a harmonic mean of 15.8."]}, "run_times": {"this_property": ["r²SCAN single point with band energies, 17 runs (18 atoms, 108 k-points): from 25 s (bands at 50 k-points) to 2.2 min (bands at 748 k-points) on 16 vCPUs (Intel Xeon), summing to 24 min.", "BoltzTraP2, band interpolation and Boltzmann transport, 5 runs (18 atoms, 10 bands): from 3 s (50 irreducible k-points) to 17 s (1,615 irreducible k-points) on 4 vCPUs (AMD EPYC), summing to 41 s.", "BoltzTraP2, band interpolation and Boltzmann transport (18 atoms, 10 bands, 4,487 irreducible k-points): 71 s on 32 vCPUs (Intel Xeon).", "Together these used 7.1 vCPU-hours."]}}